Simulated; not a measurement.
{"formula": "HfTa4Mn5", "space_group": "P4/mmm", "property": "orbital make-up of the electronic states", "method": {"name": "r²SCAN, with Löwdin's projections of the states", "program": "our DFT code", "known_error": "In our tests on 61 crystals, our DFT code and VASP agreed within 0.05 eV on a centre and 1 point on a share nine times in ten, but another choice of orbitals often changes a share by 10 to 60% of itself, and typically moves a centre by 0.1 eV, or by 0.3 for an early metal's d and 0.7 for a metal's p."}, "notes": ["Our DFT code projects the states on free atoms' orbitals, made orthogonal by Löwdin's method, and our own script averages over energy, so counts and shares are approximate.", "A shell's centre is the mean energy of the middle 80% of its filled states, over all its element's atoms, and its marks are the means around their 10% and 90% points. Its count includes its share of the bonds, so a formally empty shell has one too.", "Energies are from the Fermi level, and states are counted down to −12 eV, or −17 for Hf 5d and Ta 5d. A shell may have gaps between its marks, so its centre is a mean and needn't be a level. Weight in a distant band can pull a mark far out, and the centre too.", "Densities of states are of both spins, and are converged to about 5%, except beside narrow peaks and in dips. Those at the Fermi level are averaged over about 0.1 eV, so beside a steep edge they take in its tail.", "The rest of the states lies in shells that aren't named, such as most elements' outer s, or in no orbital, as between the atoms. Most metals' empty p shells aren't projected on, so their neighbours' counts and shares take in part of that weight.", "These states are calculated without spin–orbit coupling, which would split Hf 5d and Ta 5d."], "values": {"filled_shells": {"Hf 5d": {"electrons_per_atom": 3.2, "centre_eV": -2.03, "lower_mark_eV": -3.9, "upper_mark_eV": -0.7}, "Ta 5d": {"electrons_per_atom": 4.0, "centre_eV": -2.54, "lower_mark_eV": -4.3, "upper_mark_eV": -1.0}, "Mn 3d": {"electrons_per_atom": 6.0, "centre_eV": -1.51, "lower_mark_eV": -3.3, "upper_mark_eV": -0.4}}, "states_at_the_fermi_level_per_eV_per_atom": 0.4, "mean_states_per_eV_per_atom_in_ranges_from_the_fermi_level": {"−1.5 to 0 eV": 1.55, "−0.3 to 0 eV": 0.85, "0 to 0.3 eV": 0.25, "0 to 1.5 eV": 0.49}, "shares_at_the_fermi_level_percent": {"Mn 3d": 67, "Ta 5d": 11, "Hf 5d": 4, "the rest": 18}, "states_at_the_fermi_level_per_eV_per_atom_of_its_element": {"Hf 5d": 0.15, "Ta 5d": 0.11, "Mn 3d": 0.53}}, "structure": {"cell": {"a": 3.059, "c": 15.348}, "sites": [["Hf", "1a", 0, 0, 0], ["Ta", "2g", 0, 0, 0.2017], ["Ta", "2g", 0, 0, 0.4007], ["Mn", "1d", 0.5, 0.5, 0.5], ["Mn", "2h", 0.5, 0.5, 0.1076], ["Mn", "2h", 0.5, 0.5, 0.3034]], "relaxed_in": "r²SCAN", "starting_structure": "a calculated one from the Alexandria database"}, "ground_state": {"method": "r²SCAN", "program": "our DFT code", "energy_above_hull_meV_per_atom": 38, "magnetic_order": "none"}, "notes_on_the_results": {"notes": ["Within 1.5 eV of the Fermi level the density of states, per eV and atom and averaged over about 0.1 eV, is highest (2.19) at the upper end of that range. Within 1.5 eV of the Fermi level it is lowest (0.20) at +0.30 eV."]}, "run_times": {"this_property": ["Our DFT code, r²SCAN single point with density of states (10 atoms, 432 k-points, 2,205-point k-mesh for the density of states): 17 s on 16 vCPUs (AMD EPYC)."]}}